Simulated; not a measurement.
{"formula": "Dy2Cu2In", "space_group": "P4/mbm", "property": "electric field gradients and quadrupole couplings", "method": {"name": "r²SCAN", "program": "our DFT code", "known_error": "In our tests on 74 crystals, 83 quadrupole couplings of various elements lay typically 10% from the measured ones, and within 25% four times in five, though small ones can be far off."}, "notes": ["The gradients are for atoms at rest. Vzz is the tensor's principal value of largest size. A coupling is the size of eQVzz/h, for the isotope's tabulated quadrupole moment Q (Stone, IAEA, INDC(NDS)-0833, 2021).", "Spin–orbit coupling is left out, which can move the gradients at and beside In. In our tests it moved some heavy elements' by next to nothing, and Bi's in Bi₂Se₃ by over half.", "In our tests on five metals of lanthanides with 4f in the core, each relaxed in both codes, our DFT code's and VASP's gradients at atoms other than the lanthanide and Pt differed by up to a quarter, and small ones and their asymmetries by more.", "Any hyperfine field from the 4f moments of Dy is left out.", "The remaining notes are on the crystal's structure and ground state.", "Dy is calculated as trivalent, with its 4f electrons held in the core, so their moment and levels are left out. Its PAW file is pslibrary's, regenerated with an added f projector that was set by agreement with VASP."], "caution": "Some of these results are doubtful; see the notes after them.", "values": {"sites": {"Dy": {"Vzz_1e21_V_per_m2": null}, "Cu": {"Vzz_1e21_V_per_m2": 4.76, "asymmetry": 0.67, "Vzz_axis": "along c", "isotope": "63Cu", "quadrupole_coupling_size_MHz": 25.3, "highest_NQR_line_MHz": 13.6}, "In": {"Vzz_1e21_V_per_m2": 9.92, "asymmetry": 0.0, "isotope": "115In", "quadrupole_coupling_size_MHz": 185, "highest_NQR_line_MHz": 30.8}}}, "structure": {"cell": {"a": 7.487, "c": 3.701}, "sites": [["Dy", "4g", 0.1733, 0.6733, 0], ["Cu", "4h", 0.3804, 0.8804, 0.5], ["In", "2b", 0, 0, 0.5]], "relaxed_in": "r²SCAN", "starting_structure": "a calculated one from the Open Quantum Materials Database"}, "ground_state": {"method": "r²SCAN", "program": "our DFT code", "energy_above_hull_meV_per_atom": 0, "magnetic_order_without_4f_moments": "none"}, "notes_on_the_results": {"notes": ["In 10²¹ V/m², Vzz comes out as +6.09 (asymmetry 0.56) at Dy. That isn't given as a value, since the 4f electrons are frozen as a round shell, which leaves out their own gradient.", "By Löwdin's projections, Cu's d orbitals hold 9.69 electrons, and dxy + dx²−y² − (dxz + dyz)/2 − dz² is +0.01, with z along the axis of Vzz. These counts move charge from anions to cations, so they compare only between sites with like neighbours, and to about 0.03 electron. A positive imbalance makes Vzz more positive, but uneven p orbitals, which aren't counted, often outweigh it.", "At In, a coarser mesh of k-points may change the gradient by up to a quarter, or by 0.04 × 10²¹ V/m² where it is small."]}, "run_times": {"this_property": ["Our DFT code, r²SCAN single point with electric field gradients (10 atoms, 1,944 k-points): 23 s on 16 vCPUs (AMD EPYC).", "Our DFT code, r²SCAN single point with electric field gradients (10 atoms, 882 k-points): 38 s on 4 vCPUs (AMD EPYC).", "Our DFT code, r²SCAN single point (10 atoms, 448 k-points): 36 s on 4 vCPUs (AMD EPYC).", "Together these used 11 vCPU-minutes."]}}